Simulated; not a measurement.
{"formula": "MgFeRu4Ga2", "space_group": "P4/mmm", "property": "magnetic ground state among collinear orders", "method": {"name": "r²SCAN", "program": "dft", "known_error": "On metals of V to Ni other than oxides and halides in our tests, it told rightly whether a magnet has a net moment or is an antiferromagnet in 82 of 96, made strong magnets' net moments 14% too large on average, and gave moments to 13 of 22 that have no magnetic order. Its competing phases and elements may have used any of our builds. Put on one zero, their energies agreed within 0.13 meV per atom in nine of ten, but about one magnetic run in fifty ended in another state."}, "notes": ["The moments are spins alone, and a site's is that within a sphere whose radius is about 0.4 of its atom's shortest bond.", "r²SCAN puts the magnetic metals Cr, Fe and Co too low in energy beside many of their compounds, so one that has been made can seem unstable, most of all where that element is among its competing phases.", "Plain r²SCAN's moments in the antiferromagnetic metals that we tested were about right where the measured ones are large, but 1 to 2 μB too high where those are about 2 μB or less. Plain r²SCAN also gives moments, small or large, to many metals that have no magnetic order."], "caution": "Some of these results are doubtful; see the notes after them.", "values": {"magnetic_order": "antiferromagnetic", "kind_of_order_is_decided_in_this_method": true, "net_moment_μB_per_formula_unit": 0.0, "site_moments_μB": {"Fe": [2.85, -2.85], "Ru": [0.07, -0.07, 0.0]}, "list_of_orders": [{"order": "the ground state's order (spins opposed in half of the Fe–Fe pairs at 4.23 Å and all at 6.07 Å)", "energy_meV_per_magnetic_atom": -78}, {"order": "spins opposed in half of the Fe–Fe pairs at 4.23 Å and none at 6.07 Å", "energy_meV_per_magnetic_atom": -43}, {"order": "spins opposed in none of the Fe–Fe pairs at 4.23 Å and all at 6.07 Å", "energy_meV_per_magnetic_atom": -19.6}, {"order": "spins opposed in all of the Fe–Fe pairs at 4.23 Å and all at 6.07 Å", "energy_meV_per_magnetic_atom": -18.4}, {"order": "parallel spins", "energy_meV_per_magnetic_atom": 0}]}, "structure": {"cell": {"a": 4.226, "c": 6.067}, "sites": [["Mg", "1a", 0, 0, 0], ["Fe", "1d", 0.5, 0.5, 0.5], ["Ru", "4i", 0, 0.5, 0.2615], ["Ga", "1b", 0, 0, 0.5], ["Ga", "1c", 0.5, 0.5, 0]], "relaxed_in": "r²SCAN", "starting_structure": "a calculated one from the Open Quantum Materials Database"}, "ground_state": {"method": "r²SCAN", "program": "dft", "energy_above_hull_meV_per_atom": 45}, "notes_on_the_results": {"notes": ["By their coarse meshes of k-points, the list's energies can be several meV off.", "Spins are opposed in half of the Fe–Fe pairs at 4.23 Å and in all at 5.98 Å. The spins form alternating (101) layers, 3.5 Å apart.", "This is the lowest state found from seven collinear starts. The list's distances and energies, per Fe, are from rougher runs with fewer k-points, on the structure relaxed from parallel spins. With the two compared states relaxed and with the full k-points, this state lies 81 meV per Fe below parallel spins. The list leaves out further states, from −16.3 up."]}}